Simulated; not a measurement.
{"formula": "EuTiO3", "space_group": "Pm-3m", "property": "a calculation that gave no result", "of": "the paramagnet's gap, local moments and mass enhancement, from its d electrons' repulsion", "method": {"name": "DFT+DMFT, starting from the crystal as relaxed in r²SCAN", "program": "Quantum ESPRESSO 7.5", "settings": {"double_counting": "following", "bands": "pbesol", "kelvin": 600, "anion_u": true}, "in_general": "Dynamical mean-field theory solves open d shells' density–density repulsion by quantum Monte Carlo, without magnetic order, spin–orbit coupling or correlations between atoms. It starts from DFT, with a fixed U lowering anions' p levels. U is from linear response (±0.5 eV), and J 70% of the atom's. Gaps are mostly within 1 eV of measurement (Fe₂O₃'s is nearly doubled), γ within about threefold. Some Mott insulators stay metallic. This calculation starts from PBEsol's bands. In our tests its gaps on r²SCAN's and PBEsol's bands differed by up to about 0.8 eV, either way. On r²SCAN's its γ was lower in 9 of 10 metals, typically by 15%, and so further below measurement in 8. On r²SCAN's bands over a third of the high-spin oxides of Mn, Fe and Co didn't settle, and so got no values. On PBEsol's, the fluoride MnF₂'s gap is 2 to 4 eV too narrow. Quantum ESPRESSO gives the bands and U. TRIQS gives the orbitals and lattice sums, and w2dynamics the Monte Carlo, which TRIQS repeats. Our own scripts run the loop, fit the self-energy, and derive gaps, masses and γ."}, "notes": ["Its times may leave out other runs that it had begun."], "structure": {"cell": {"a": 3.899}, "sites": [["Eu", "1a", 0, 0, 0], ["Ti", "1b", 0.5, 0.5, 0.5], ["O", "3c", 0, 0.5, 0.5]], "relaxed_in": "r²SCAN", "starting_structure": "a measured one from the Crystallography Open Database"}, "notes_on_the_results": {"notes": ["In PBEsol without spin, the d shell of Ti has under 0.15 states in the nearest 1.5 eV of the filled bands or of the empty ones. That is this method's cut-off, so it finds no open shell to correlate. Eu is taken as divalent, as its moment in the ground state suggests, and Sr's pseudopotential, which has no 4f levels, stands in for it."]}, "run_times": {"this_calculation": ["Quantum ESPRESSO, PBEsol ground state with its orbital projections (5 atoms): 6 s on 16 vCPUs (AMD EPYC)."]}}